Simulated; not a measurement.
{"formula": "MgZn7O8", "space_group": "Cm", "property": "point defect", "of": {"defect": "Co on Mg's site"}, "method": {"name": "HSE06 supercell at one k-point, with the atoms held where r²SCAN left them after a search in PBEsol, and corrected for its size", "program": "VASP 6.6.1, with our DFT code for the band gap and the permittivities, and pydefect 0.10.1 for the correction", "known_error": "Twelve levels of V to Ni in five semiconductors, none an oxide or halide, lay 0.2 eV too near the valence band on average and up to 0.75."}, "notes": ["Charges from +3 to −1 were calculated, in a supercell of 64 atoms whose images lie 10.0 Å apart. There, at one mean-value k-point, away from Γ, VASP relaxed 24 defect structures with PBEsol, and then, with r²SCAN, the best at each charge that the defect held. A relaxation stops, often at its first step in the second functional, once it is predicted to gain under 4 meV more in the first or 8 meV in the second, and that gain is counted. One that runs out of steps may have up to 50 meV left. The size correction (after Kumagai and Oba) uses a static permittivity of 8.2 to 9.1 by axis.", "Where Co has a partly filled d or f shell, its levels are less sure, since its structures and spins are r²SCAN's, and a hybrid too can misplace such a shell.", "Only the nearest neighbours are listed, so longer bonds may be left out.", "The remaining notes are on the crystal's structure and ground state.", "The gap of an oxide of Zn, Cd, In or tetravalent Sn in r²SCAN is often half the real one."], "caution": "Some of these results are doubtful; see the notes after them.", "values": {"host_band_gap_eV": 2.82, "stable_charges": [1, 0], "transition_levels": [{"charges": "+1/0", "above_valence_band_eV": 1.04, "below_conduction_band_eV": 1.77}]}, "structure": {"cell": {"a": 10.398, "b": 6.478, "c": 7.649, "beta": 132.82}, "sites": [["Mg", "2a", 0, 0, 0], ["Zn", "2a", 0.0854, 0, 0.6678], ["Zn", "2a", 0.5023, 0, 0.0019], ["Zn", "2a", 0.5832, 0, 0.6656], ["Zn", "4b", 0.2499, 0.2514, 0.4994], ["Zn", "4b", 0.3349, 0.2482, 0.167], ["O", "2a", 0.1894, 0, 0.9999], ["O", "2a", 0.2754, 0, 0.6672], ["O", "2a", 0.6926, 0, 0.0006], ["O", "2a", 0.775, 0, 0.6682], ["O", "4b", 0.0245, 0.2493, 0.166], ["O", "4b", 0.441, 0.2505, 0.5001]], "relaxed_in": "r²SCAN", "starting_structure": "an ordered model of a disordered alloy, made by putting other elements into a structure from the Materials Project or the Crystallography Open Database and relaxing it with the learned potential PET-OMat"}, "ground_state": {"method": "r²SCAN", "program": "our DFT code", "energy_above_hull_meV_per_atom": 12, "magnetic_order": "none"}, "notes_on_the_results": {"notes": ["VASP then ran HSE06 on three of the defect's structures and on the perfect cell, with the atoms held. Those are the states that were stable in r²SCAN or might become so, and the hybrid hasn't tested any other charge. The valence-band top is the perfect cell's highest level, moved by r²SCAN's step from its k-point to the true top, and the gap of 2.8 eV is HSE06's by our DFT code.", "As the Fermi level rises through the gap, the defect's charge goes from +1 to 0. (+1/0) lies 1.04 eV above the valence-band top and 1.77 eV below the conduction-band bottom. No negative state was found to be stable in the gap.", "Counting from the valence-band top, the study from r²SCAN's energies, in the same gap, has (+2/+1) at 0.34 eV; (+1/0) at 1.52 eV.", "At a charge of +1, with four unpaired electrons and 80% of the atoms' spin on one Co, it has 4 O at 1.89 Å, where Mg had 4 O at 1.96 Å. At a charge of 0, with three unpaired electrons and 93% of the atoms' spin on one Co, it has 4 O at 1.98 Å, where Mg had 4 O at 1.96 Å.", "HSE06 often makes so wide a gap too narrow, by a few tenths of an eV or, in the widest, by over 2 eV, so levels may lie further from one edge or both than is given, and one just inside the true gap may be missed."]}, "run_times": {"this_property": ["Our DFT code, r²SCAN single point (16 atoms, 45 k-points): 9 s on 4 vCPUs (AMD EPYC 9R45).", "Our DFT code, HSE06 single point (16 atoms, 45 k-points): 49 s on 16 vCPUs (Intel Xeon 6975P-C).", "Our DFT code, r²SCAN single point with band energies (16 atoms, 100 k-points, bands at 4 k-points): 26 s on 4 vCPUs (Intel Xeon 6975P-C).", "Our DFT code, r²SCAN DFPT Γ-point phonons, permittivity and Born charges with their ground state (16 atoms, 96 k-points, 336-point k-mesh for the density and further k-points of its own for the field's response): 19 min on 4 vCPUs (Intel Xeon Platinum 8488C).", "pydefect, finite-size charge corrections, 25 runs: 2 to 4 s each on 4 vCPUs, summing to 64 s.", "Its runs, timed or not, include those on the perfect crystal, and the semilocal search for the defect's structures."]}}